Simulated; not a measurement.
{"formula": "AuSbBr4", "space_group": "C2/c", "property": "Bader charges", "method": {"name": "r²SCAN+rVV10, with Bader's analysis of the density", "program": "our DFT code", "known_error": "In our tests on over 100 crystals, our DFT code's and VASP's mean charges of an element differed by 0.01 e in the median, and by about 0.3 e at most, in perchlorates, where our DFT code's match a calculation with all the electrons."}, "notes": ["Sites are numbered by element in the order of the structure's list, and are given only where an element's atoms differ by 0.05 e or more.", "A Bader charge is not an oxidation state: in a salt it's usually smaller, and in an alloy it also counts how the atoms share the space.", "Our own script averages the atoms' charges, and gives any maximum of the density on a bond between two like atoms of a non-metal or metalloid to those atoms.", "The values leave out spin–orbit coupling.", "The remaining notes are on the crystal's structure and ground state.", "In our tests on compounds of Rh, Ir, Pd, Pt or Au with oxygen or a halogen, the gap in r²SCAN+rVV10 was typically 30 to 50% narrower than HSE06's, which may itself be too wide.", "With spin–orbit coupling a gap in r²SCAN+rVV10 is usually too narrow, so it needn't be nearer the real one than the gap without."], "values": {"mean_charges_e": {"Au": 0.2, "Sb": 1.4, "Br": -0.4}, "charges_of_unlike_sites_e": {"Br1": -0.33, "Br2": -0.47}, "mean_basin_volumes_Å3": {"Au": 32.6, "Sb": 20.4, "Br": 35.8}}, "structure": {"cell": {"a": 6.436, "b": 19.684, "c": 6.893, "beta": 92.14}, "sites": [["Au", "4e", 0, 0.1577, 0.25], ["Sb", "4e", 0, 0.5552, 0.25], ["Br", "8f", 0.2156, 0.3418, 0.9662], ["Br", "8f", 0.2527, 0.4538, 0.4255]], "relaxed_in": "r²SCAN+rVV10", "starting_structure": "a calculated one from the Alexandria database"}, "ground_state": {"method": "r²SCAN+rVV10", "program": "our DFT code", "energy_above_hull_meV_per_atom": 94, "magnetic_order": "none"}, "notes_on_the_results": {"notes": ["The basins leave out 10% of the cell, where the density is under 0.001 electrons per bohr³."]}, "run_times": {"this_property": ["Our DFT code, r²SCAN+rVV10 single point with Bader charges (12 atoms, 108 k-points): 18 s on 16 vCPUs (Intel Xeon)."]}}